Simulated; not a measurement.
{"formula": "CdMoTeO6", "space_group": "P-42_1m", "property": "an insulator's optical gap, which is its quasiparticle gap less the exciton's binding", "method": {"name": "G₀W₀ with the Bethe–Salpeter equation, starting from the crystal as relaxed in r²SCAN+rVV10", "program": "dft", "as_run": ["Optical gap by G₀W₀ and the Bethe–Salpeter equation, in the DFT code, from r²SCAN's states on its structure from r²SCAN+rVV10. Spin–orbit coupling, phonons and the ions' screening are left out."], "by_quantity": ["optical gap: G₀W₀ and the Bethe–Salpeter equation, for the lowest exciton, which may be dark or indirect"], "in_general": "The lowest singlet exciton's binding energy is taken off G₀W₀'s gap from r²SCAN, which copper can make 1 eV too low. Spin–orbit coupling, phonons and the ions' screening are left out. The result missed 45 measured optical gaps above 3 eV by 0.4 eV on average, against HSE06's 0.8. It was 0.3 eV too high in d⁰ and f⁰ oxides under 5 eV, probably partly because our basis is incomplete, and averaged 0.3 too low above 5 eV. The DFT code calculates the quasiparticle levels and solves the equation. Our own scripts extrapolate both in k-points and basis, subtract the binding from the gap, and use the Wannier–Mott formula for an exciton that is too wide.", "caveats": ["No parameter was fitted to measurement, but r²SCAN is G₀W₀'s usual start here because it came nearest to measured gaps in tests, which may have included this crystal."]}, "notes": ["Optical gap by G₀W₀ and the Bethe–Salpeter equation, in the DFT code, from r²SCAN's states on its structure from r²SCAN+rVV10. Spin–orbit coupling, phonons and the ions' screening are left out."], "caution": "Some of these results are doubtful; see the notes after them.", "values": {"optical_gap_by_G₀W₀_and_the_Bethe–Salpeter_equation_in_eV": 4.2, "energy_of_the_lowest_direct_exciton_by_G₀W₀_and_the_Bethe–Salpeter_equation_in_eV": 4.27, "excess_of_the_least_direct_gap_over_the_band_gap_by_G₀W₀_before_the_exciton_in_eV": 0.06, "binding_energy_of_the_exciton_that_the_optical_gap_counts_in_eV": 0.78, "band_gap_by_G₀W₀_before_the_exciton_in_eV": 4.98, "is_found_to_have_a_dark_or_weak_lowest_exciton_with_no_bright_line_within_0.4_eV_(counted_as_no_if_its_brightness_isn't_calculated)": false}, "structure": {"cell": {"a": 5.261, "c": 8.991}, "sites": [["Cd", "2a", 0, 0, 0], ["Mo", "2c", 0, 0.5, 0.3155], ["Te", "2c", 0, 0.5, 0.7383], ["O", "4e", 0.1821, 0.6821, 0.4321], ["O", "4e", 0.2823, 0.7823, 0.7869], ["O", "4e", 0.306, 0.806, 0.1258]], "relaxed_in": "r²SCAN+rVV10", "starting_structure": "a measured one from the Crystallography Open Database"}, "notes_on_the_results": {"notes": ["Band gap by G₀W₀: 4.98 eV, indirect, from a point near k = (0.38, 0.38, 0.5) to R. The least direct gap is 5.05 eV, at R. In r²SCAN+rVV10 the valence-band top is at a point near k = (0.21, 0, 0.5), where G₀W₀'s band is too near its own top to tell which is higher. Here k is in the reciprocal axes of the conventional cell.", "On r²SCAN's bands, all moved by one shift, the equation binds the lowest singlet exciton by 0.83 eV below the least direct gap, with an electronic permittivity of 4.21 in the random-phase approximation, after numerical corrections to the 0.83 and 0.82 eV that meshes of 32 and 72 k-points give. On G₀W₀'s own levels, by a run on a coarse mesh, that becomes 0.78 eV.", "Whether the lowest singlet is bright is not settled, since a finer mesh or more bands may change the order of the lowest levels.", "Optical gap: 4.20 eV, with a numerical error of about 0.07 eV. The binding energy is taken off the band gap, which lies a little under the least direct one."], "on_the_method": {"uncertainty_of_the_calculation": {"optical gap": "0.07 eV"}}}, "run_times": {"this_calculation": ["G₀W₀@r²SCAN quasiparticle energies with their ground state, 4 runs (18 atoms): from 16 s (4 k-points, 651 bands, 100 eV screening cutoff) to 68 s (4 k-points, 1,284 bands, 165 eV screening cutoff) on 4 vCPUs (AMD EPYC), summing to 2.6 min.", "G₀W₀@r²SCAN quasiparticle energies with their ground state, 2 runs (18 atoms): 52 s (4 k-points, 2,455 bands, 260 eV screening cutoff) and 1.7 min (32 k-points, 651 bands, 100 eV screening cutoff) on 16 vCPUs.", "r²SCAN+rVV10 single point with band energies (18 atoms, 36 k-points, bands at 3 k-points): 9 s on 4 vCPUs (AMD EPYC).", "r²SCAN single point, 2 runs (18 atoms): 18 s (36 k-points) and 24 s (150 k-points) on 4 vCPUs (AMD EPYC).", "r²SCAN single point with band energies, 6 runs (18 atoms): from 9 s (36 k-points, bands at 3 k-points) to 32 s (36 k-points, bands at 45 k-points) on 4 vCPUs (AMD EPYC), summing to 1.9 min.", "r²SCAN single point with band energies (18 atoms, 150 k-points, bands at 53 k-points): 29 s on 16 vCPUs (Intel Xeon).", "r²SCAN DFPT permittivity and Born charges with their ground state (18 atoms, 75 k-points, 144-point k-mesh for the field's response in a reduced basis): 4.0 min on 16 vCPUs (Intel Xeon).", "BSE@r²SCAN singlet and triplet excitons with their ground state and RPA screening, 3 runs (18 atoms, 26 valence and 12 conduction bands, 200 empty bands in the screening, 50 eV screening cutoff): from 43 s (32 k-points) to 1.9 min (72 k-points) on 16 vCPUs (AMD EPYC), summing to 3.5 min.", "BSE@r²SCAN singlet and triplet excitons with their ground state and RPA screening (18 atoms, 32 k-points, 46 valence and 30 conduction bands, 652 empty bands in the screening, 110 eV screening cutoff): 2.1 min on 32 vCPUs (AMD EPYC).", "BSE@G₀W₀@r²SCAN singlet exciton with its quasiparticle energies and ground state (18 atoms, 32 k-points, 26 valence and 12 conduction bands, 565 empty bands in the screening, 100 eV screening cutoff): 11 min on 16 vCPUs (AMD EPYC).", "r²SCAN+SOC single point with band energies (18 atoms, 36 k-points, with a search for the band edges over many further k-points): 16 s on 16 vCPUs (AMD EPYC).", "Together these used 7.4 vCPU-hours."]}}